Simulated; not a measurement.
{"formula": "GdFeSb3", "space_group": "Pbcm", "property": "Mössbauer parameters", "of": {"nucleus": "155Gd"}, "method": {"name": "r²SCAN", "program": "dft", "known_error": "In our tests its isomer shifts missed 17 measured ones by 0.02 mm/s on average, of a range of 0.7."}, "notes": ["The parameters are for atoms at rest. Velocities are for the γ ray of 86.5 keV. The coupling is eQVzz, for the ground level's tabulated quadrupole moment Q of +1270 mb (Stone, IAEA, INDC(NDS)-0833, 2021). A site's number counts its element's sites in the structure's order.", "The isomer shift is against a source in SmPd₃, from the density at the nucleus by a straight line that is fitted to the measured shifts of 17 sites. Thirteen of those sites are in closely related silicides, and none is in an oxide. In our tests on three metals, Vzz was 0.4 to 1.6 times the measured one.", "Spin–orbit coupling is left out, which can move the gradients at and beside Gd and Sb. In our tests it moved some heavy elements' by next to nothing, and Bi's in Bi₂Se₃ by over half.", "The gradients are those of the magnetic state, whose order, uneven filling of the orbitals or slight distortion can give a site a gradient or an asymmetry that the structure's symmetry forbids.", "Where the asymmetry is near 1, the signs and Vzz's axis say little.", "The remaining notes are on the crystal's structure and ground state.", "r²SCAN puts the magnetic metals Cr, Fe and Co too low in energy beside many of their compounds, so one that has been made can seem unstable, most of all where that element is among its competing phases.", "r²SCAN can give a metal moments that are too large, or that the real one lacks, and can choose the wrong order."], "structure": {"cell": {"a": 12.722, "b": 6.245, "c": 12.113}, "sites": [["Gd", "4c", 0.197, 0.25, 0], ["Gd", "4d", 0.1895, 0.7173, 0.25], ["Fe", "8e", 0.3987, 0.5493, 0.6454], ["Sb", "4c", 0.4687, 0.25, 0], ["Sb", "4c", 0.7281, 0.25, 0], ["Sb", "4d", 0.2723, 0.2248, 0.25], ["Sb", "4d", 0.4344, 0.5865, 0.25], ["Sb", "8e", 0.0032, 0.5143, 0.6234]], "relaxed_in": "r²SCAN", "starting_structure": "a measured one from the Crystallography Open Database"}, "values": {"sites": {"Gd1": {"isomer_shift_mm_per_s": 0.64, "quadrupole_coupling_mm_per_s": -1.34, "Vzz_1e21_V_per_m2": -3.04, "asymmetry": 0.14, "Vzz_axis": "at 25° to its shortest bond (to Sb)"}, "Gd2": {"isomer_shift_mm_per_s": 0.63, "quadrupole_coupling_mm_per_s": -3.36, "Vzz_1e21_V_per_m2": -7.63, "asymmetry": 0.95, "Vzz_axis": "at 71° to its shortest bond (to Sb)"}}, "mean_isomer_shift_mm_per_s": 0.63}, "ground_state": {"method": "r²SCAN", "program": "dft", "energy_above_hull_meV_per_atom": 58, "magnetic_order": "antiferromagnetic"}, "notes_on_the_results": {"notes": ["No hyperfine field is given, since in our tests at Eu and Gd its contact part was 3 to 8 times the whole measured field."]}, "run_times": {"this_property": ["r²SCAN single point with electric field gradients, 2 runs (80 atoms, spin-polarised): 9.1 min (30 k-points) and 77 min (56 k-points) on 32 vCPUs (Intel Xeon)."]}}